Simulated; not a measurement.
{"material": "amorphous Sc₀.₈Hf₀.₂O₀.₉₇N₀.₄₂ on 4H-SiC", "family": "amorphous insulators on GaN and silicon carbide", "design": {"channel": "4H-SiC", "host": "Sc", "guest": "Hf", "share": 0.2, "nitrogen": 0.3}, "what": "one periodic stack of amorphous Sc₀.₈Hf₀.₂O₀.₉₇N₀.₄₂ and 4H-SiC(0001), with two interfaces", "formula": "Hf9Sc36C120H24N22O51Si120", "method": "Quenched from the melt with the learned potential PET-MAD, and partly relaxed in r²SCAN with the channel's inner planes held. The barriers use this stack's line-up, HSE06 edges for the channel, and dielectric-dependent PBE0 edges for the vibrating glass. The channel is two mirrored halves, whose backs are capped with hydrogen and face each other across a gap.", "check_against_measurements": {"summary": "Barriers for holes were compared with 18 photoemission values from three groups, mostly of simple oxides on GaN. A change of insulator within one group's values was 0.63 eV off, against 1.03 eV for predicting no change, but among the metal oxides alone it was hardly better than predicting no change. Barriers for electrons failed the same check (1.6 eV off, no better than no change), and oxynitrides, the interface's own dipole and the other properties are unchecked.", "properties": {"barrier for holes": {"bar": "missed, with an error in a change of 0.63 eV, where 0.5 was allowed and predicting no change gives 1.03", "least_change_taken_as_resolved": "0.65 eV"}}, "failed": {"barrier for electrons": "an error in a change of 1.63 eV, against a bar of 0.50 and 1.60 for predicting no change"}}, "known_limit": "Against 12 measured cases on GaN and SiC, ten of this method's conduction edges were within about 0.8 eV, as often high as low. MgO's was about 3 eV too low, and that of an oxide of Al and Ti 1.5 eV too high. So a change in the barrier for electrons between insulators was no better than predicting none.", "caveats": ["By our own rule, a cell is partly crystallised if its cations' strongest Bragg peak is over half a perfect crystal's. Glassy ones have 0.15 to 0.4 of it, and some lie between.", "The hybrid's gaps of these glasses can miss those of real films by about 2 eV either way. Silica's is 9.9 eV against a measured 8.9 (Afanas'ev and Stesmans, 2000), and MgO's barriers on GaN are 2.3 eV for holes and 0.1 for electrons, against a measured 1.2 and 2.8 (Supardan and colleagues, 2019)."], "quench_ps": 13.8, "partly_crystallised": false, "strongest_bragg_peak_of_the_cations": 0.357, "barriers_ev": {"electrons": -0.11, "holes": 1.046}, "r2scan_gap_at_one_k_point_ev": 2.088, "largest_force_left_ev_angstrom": 0.078, "structure_from_learned_potential": {"lattice_angstrom": [[9.228, 5.328, 0.0], [-9.228, 5.328, 0.0], [0.0, 0.0, 46.295]], "sites_fractional": [["Si", 0.0006, 0.502, 0.5908], ["Si", 0.1655, 0.835, 0.5917], ["Si", 0.9988, 0.0022, 0.5923], ["Si", 0.1652, 0.3356, 0.5912], ["Si", 0.3355, 0.6661, 0.593], ["Si", 0.3344, 0.1728, 0.5917], ["Si", 0.4979, 0.5009, 0.593], ["Si", 0.6667, 0.8375, 0.5908], ["Si", 0.4957, 0.0017, 0.5926], ["Si", 0.6658, 0.3356, 0.5923], ["Si", 0.8259, 0.6667, 0.5944], ["Si", 0.8332, 0.168, 0.5908], ["C", 0.1679, 0.6694, 0.5788], ["C", 0.3309, 0.0023, 0.5788], ["C", 0.1656, 0.1679, 0.5786], ["C", 0.3322, 0.5003, 0.578], ["C", 0.4984, 0.8364, 0.5788], ["C", 0.5006, 0.3357, 0.5782], ["C", 0.6643, 0.6686, 0.5785], ["C", 0.8345, 0.0023, 0.5776], ["C", 0.6643, 0.167, 0.579], ["C", 0.833, 0.5028, 0.5791], ["C", 0.9972, 0.8334, 0.5798], ["C", 0.9987, 0.3354, 0.5778], ["Si", 0.167, 0.6672, 0.5377], ["Si", 0.333, 0.0003, 0.5377], ["Si", 0.1666, 0.1669, 0.5376], ["Si", 0.3335, 0.5002, 0.5377], ["Si", 0.4995, 0.8337, 0.5378], ["Si", 0.5001, 0.334, 0.5377], ["Si", 0.6662, 0.6667, 0.5379], ["Si", 0.8337, 0.0002, 0.5372], ["Si", 0.6659, 0.1665, 0.5378], ["Si", 0.833, 0.5008, 0.5379], ["Si", 0.999, 0.833, 0.5381], ["Si", 0.9999, 0.3339, 0.5372], ["C", 0.1667, 0.5, 0.5241], ["C", 0.3333, 0.8333, 0.5241], ["C", 0.1667, 1.0, 0.5241], ["C", 0.3333, 0.3333, 0.5241], ["C", 0.5, 0.6667, 0.5241], ["C", 0.5, 0.1667, 0.5241], ["C", 0.6667, 0.5, 0.5241], ["C", 0.8333, 0.8333, 0.5241], ["C", 0.6667, 1.0, 0.5241], ["C", 0.8333, 0.3333, 0.5241], ["C", 0.0, 0.6667, 0.5241], ["C", 0.0, 0.1667, 0.5241], ["Si", 0.1667, 0.5, 0.4832], ["Si", 0.3333, 0.8333, 0.4832], ["Si", 0.1667, 1.0, 0.4832], ["Si", 0.3333, 0.3333, 0.4832], ["Si", 0.5, 0.6667, 0.4832], ["Si", 0.5, 0.1667, 0.4832], ["Si", 0.6667, 0.5, 0.4832], ["Si", 0.8333, 0.8333, 0.4832], ["Si", 0.6667, 1.0, 0.4832], ["Si", 0.8333, 0.3333, 0.4832], ["Si", 0.0, 0.6667, 0.4832], ["Si", 0.0, 0.1667, 0.4832], ["C", 0.1667, 0.6667, 0.4695], ["C", 0.3333, 0.0, 0.4695], ["C", 0.1667, 0.1667, 0.4695], ["C", 0.3333, 0.5, 0.4695], ["C", 0.5, 0.8333, 0.4695], ["C", 0.5, 0.3333, 0.4695], ["C", 0.6667, 0.6667, 0.4695], ["C", 0.8333, 0.0, 0.4695], ["C", 0.6667, 0.1667, 0.4695], ["C", 0.8333, 0.5, 0.4695], ["C", 0.0, 0.8333, 0.4695], ["C", 0.0, 0.3333, 0.4695], ["Si", 0.1667, 0.6667, 0.4288], ["Si", 0.3333, 0.0, 0.4288], ["Si", 0.1667, 0.1667, 0.4288], ["Si", 0.3333, 0.5, 0.4288], ["Si", 0.5, 0.8333, 0.4288], ["Si", 0.5, 0.3333, 0.4288], ["Si", 0.6667, 0.6667, 0.4288], ["Si", 0.8333, 0.0, 0.4288], ["Si", 0.6667, 0.1667, 0.4288], ["Si", 0.8333, 0.5, 0.4288], ["Si", 0.0, 0.8333, 0.4288], ["Si", 0.0, 0.3333, 0.4288], ["C", 1.0, 0.5, 0.4153], ["C", 0.1667, 0.8333, 0.4153], ["C", 0.0, 0.0, 0.4153], ["C", 0.1667, 0.3333, 0.4153], ["C", 0.3333, 0.6667, 0.4153], ["C", 0.3333, 0.1667, 0.4153], ["C", 0.5, 0.5, 0.4153], ["C", 0.6667, 0.8333, 0.4153], ["C", 0.5, 1.0, 0.4153], ["C", 0.6667, 0.3333, 0.4153], ["C", 0.8333, 0.6667, 0.4153], ["C", 0.8333, 0.1667, 0.4153], ["Si", 1.0, 0.5, 0.3744], ["Si", 0.1667, 0.8333, 0.3744], ["Si", 0.0, 0.0, 0.3744], ["Si", 0.1667, 0.3333, 0.3744], ["Si", 0.3333, 0.6667, 0.3744], ["Si", 0.3333, 0.1667, 0.3744], ["Si", 0.5, 0.5, 0.3744], ["Si", 0.6667, 0.8333, 0.3744], ["Si", 0.5, 1.0, 0.3744], ["Si", 0.6667, 0.3333, 0.3744], ["Si", 0.8333, 0.6667, 0.3744], ["Si", 0.8333, 0.1667, 0.3744], ["C", 0.1667, 0.6667, 0.3608], ["C", 0.3333, 0.0, 0.3608], ["C", 0.1667, 0.1667, 0.3608], ["C", 0.3333, 0.5, 0.3608], ["C", 0.5, 0.8333, 0.3608], ["C", 0.5, 0.3333, 0.3608], ["C", 0.6667, 0.6667, 0.3608], ["C", 0.8333, 0.0, 0.3608], ["C", 0.6667, 0.1667, 0.3608], ["C", 0.8333, 0.5, 0.3608], ["C", 0.0, 0.8333, 0.3608], ["C", 0.0, 0.3333, 0.3608], ["H", 0.1667, 0.6667, 0.3377], ["H", 0.3333, 0.0, 0.3377], ["H", 0.1667, 0.1667, 0.3377], ["H", 0.3333, 0.5, 0.3377], ["H", 0.5, 0.8333, 0.3377], ["H", 0.5, 0.3333, 0.3377], ["H", 0.6667, 0.6667, 0.3377], ["H", 0.8333, 0.0, 0.3377], ["H", 0.6667, 0.1667, 0.3377], ["H", 0.8333, 0.5, 0.3377], ["H", 0.0, 0.8333, 0.3377], ["H", 0.0, 0.3333, 0.3377], ["Si", 0.0014, 0.5016, 0.9997], ["Si", 0.1668, 0.8301, 0.9997], ["Si", 0.0005, 0.9978, 0.0009], ["Si", 0.1648, 0.3307, 0.0016], ["Si", 0.3339, 0.6643, 0.9979], ["Si", 0.3313, 0.1673, 0.9991], ["Si", 0.5044, 0.5028, 0.0006], ["Si", 0.6682, 0.8356, 0.999], ["Si", 0.5003, 0.9998, 0.9979], ["Si", 0.6672, 0.3338, 0.9993], ["Si", 0.8331, 0.669, 0.9994], ["Si", 0.8329, 0.1671, 0.0008], ["C", 0.1681, 0.6658, 0.0132], ["C", 0.333, 0.9996, 0.0122], ["C", 0.1659, 0.1649, 0.0141], ["C", 0.3343, 0.4987, 0.0133], ["C", 0.4992, 0.8333, 0.0123], ["C", 0.5006, 0.3331, 0.0129], ["C", 0.6688, 0.669, 0.0138], ["C", 0.8352, 0.0013, 0.0136], ["C", 0.6653, 0.1665, 0.0133], ["C", 0.8334, 0.5012, 0.0125], ["C", 0.0009, 0.8317, 0.0135], ["C", 0.9996, 0.3346, 0.0138], ["Si", 0.1672, 0.6667, 0.0541], ["Si", 0.3335, 0.9998, 0.0537], ["Si", 0.1667, 0.1662, 0.0547], ["Si", 0.3338, 0.5003, 0.0542], ["Si", 0.4996, 0.8334, 0.0535], ["Si", 0.5002, 0.3331, 0.0541], ["Si", 0.6671, 0.6672, 0.0544], ["Si", 0.8334, 0.0001, 0.0544], ["Si", 0.6659, 0.1663, 0.0542], ["Si", 0.8332, 0.5002, 0.054], ["Si", 0.0, 0.8328, 0.0544], ["Si", 0.9999, 0.3338, 0.0546], ["C", 0.1667, 0.5, 0.0679], ["C", 0.3333, 0.8333, 0.0679], ["C", 0.1667, 1.0, 0.0679], ["C", 0.3333, 0.3333, 0.0679], ["C", 0.5, 0.6667, 0.0679], ["C", 0.5, 0.1667, 0.0679], ["C", 0.6667, 0.5, 0.0679], ["C", 0.8333, 0.8333, 0.0679], ["C", 0.6667, 1.0, 0.0679], ["C", 0.8333, 0.3333, 0.0679], ["C", 0.0, 0.6667, 0.0679], ["C", 0.0, 0.1667, 0.0679], ["Si", 0.1667, 0.5, 0.1088], ["Si", 0.3333, 0.8333, 0.1088], ["Si", 0.1667, 1.0, 0.1088], ["Si", 0.3333, 0.3333, 0.1088], ["Si", 0.5, 0.6667, 0.1088], ["Si", 0.5, 0.1667, 0.1088], ["Si", 0.6667, 0.5, 0.1088], ["Si", 0.8333, 0.8333, 0.1088], ["Si", 0.6667, 1.0, 0.1088], ["Si", 0.8333, 0.3333, 0.1088], ["Si", 0.0, 0.6667, 0.1088], ["Si", 0.0, 0.1667, 0.1088], ["C", 0.1667, 0.6667, 0.1224], ["C", 0.3333, 0.0, 0.1224], ["C", 0.1667, 0.1667, 0.1224], ["C", 0.3333, 0.5, 0.1224], ["C", 0.5, 0.8333, 0.1224], ["C", 0.5, 0.3333, 0.1224], ["C", 0.6667, 0.6667, 0.1224], ["C", 0.8333, 0.0, 0.1224], ["C", 0.6667, 0.1667, 0.1224], ["C", 0.8333, 0.5, 0.1224], ["C", 0.0, 0.8333, 0.1224], ["C", 0.0, 0.3333, 0.1224], ["Si", 0.1667, 0.6667, 0.1632], ["Si", 0.3333, 0.0, 0.1632], ["Si", 0.1667, 0.1667, 0.1632], ["Si", 0.3333, 0.5, 0.1632], ["Si", 0.5, 0.8333, 0.1632], ["Si", 0.5, 0.3333, 0.1632], ["Si", 0.6667, 0.6667, 0.1632], ["Si", 0.8333, 0.0, 0.1632], ["Si", 0.6667, 0.1667, 0.1632], ["Si", 0.8333, 0.5, 0.1632], ["Si", 0.0, 0.8333, 0.1632], ["Si", 0.0, 0.3333, 0.1632], ["C", 1.0, 0.5, 0.1766], ["C", 0.1667, 0.8333, 0.1766], ["C", 0.0, 0.0, 0.1766], ["C", 0.1667, 0.3333, 0.1766], ["C", 0.3333, 0.6667, 0.1766], ["C", 0.3333, 0.1667, 0.1766], ["C", 0.5, 0.5, 0.1766], ["C", 0.6667, 0.8333, 0.1766], ["C", 0.5, 1.0, 0.1766], ["C", 0.6667, 0.3333, 0.1766], ["C", 0.8333, 0.6667, 0.1766], ["C", 0.8333, 0.1667, 0.1766], ["Si", 1.0, 0.5, 0.2175], ["Si", 0.1667, 0.8333, 0.2175], ["Si", 0.0, 0.0, 0.2175], ["Si", 0.1667, 0.3333, 0.2175], ["Si", 0.3333, 0.6667, 0.2175], ["Si", 0.3333, 0.1667, 0.2175], ["Si", 0.5, 0.5, 0.2175], ["Si", 0.6667, 0.8333, 0.2175], ["Si", 0.5, 1.0, 0.2175], ["Si", 0.6667, 0.3333, 0.2175], ["Si", 0.8333, 0.6667, 0.2175], ["Si", 0.8333, 0.1667, 0.2175], ["C", 0.1667, 0.6667, 0.2312], ["C", 0.3333, 0.0, 0.2312], ["C", 0.1667, 0.1667, 0.2312], ["C", 0.3333, 0.5, 0.2312], ["C", 0.5, 0.8333, 0.2312], ["C", 0.5, 0.3333, 0.2312], ["C", 0.6667, 0.6667, 0.2312], ["C", 0.8333, 0.0, 0.2312], ["C", 0.6667, 0.1667, 0.2312], ["C", 0.8333, 0.5, 0.2312], ["C", 0.0, 0.8333, 0.2312], ["C", 0.0, 0.3333, 0.2312], ["H", 0.1667, 0.6667, 0.2543], ["H", 0.3333, 0.0, 0.2543], ["H", 0.1667, 0.1667, 0.2543], ["H", 0.3333, 0.5, 0.2543], ["H", 0.5, 0.8333, 0.2543], ["H", 0.5, 0.3333, 0.2543], ["H", 0.6667, 0.6667, 0.2543], ["H", 0.8333, 0.0, 0.2543], ["H", 0.6667, 0.1667, 0.2543], ["H", 0.8333, 0.5, 0.2543], ["H", 0.0, 0.8333, 0.2543], ["H", 0.0, 0.3333, 0.2543], ["O", 0.8371, 0.1621, 0.6261], ["Sc", 0.4296, 0.6785, 0.7711], ["O", 0.853, 0.7028, 0.7447], ["O", 0.0067, 0.5063, 0.6275], ["O", 0.757, 0.2183, 0.8563], ["N", 0.6546, 0.8412, 0.9034], ["O", 0.2197, 0.2699, 0.7341], ["Sc", 0.3319, 0.4789, 0.9435], ["N", 0.8208, 0.1178, 0.6832], ["Sc", 0.6321, 0.6908, 0.6554], ["N", 0.5022, 0.504, 0.6859], ["N", 0.6766, 0.8437, 0.9627], ["Sc", 0.4882, 0.1769, 0.9396], ["O", 0.1927, 0.0825, 0.7959], ["N", 0.3219, 0.6464, 0.9612], ["N", 0.5947, 0.3632, 0.8285], ["O", 0.8501, 0.9926, 0.7986], ["Sc", 0.1735, 0.6558, 0.9375], ["O", 0.9009, 0.9873, 0.7405], ["Sc", 0.8029, 0.3739, 0.8262], ["Sc", 0.3201, 0.4733, 0.6541], ["O", 0.9554, 0.5399, 0.7982], ["Sc", 0.3646, 0.3486, 0.8836], ["Hf", 0.571, 0.1049, 0.7711], ["O", 0.2537, 0.2493, 0.843], ["Sc", 0.9467, 0.2655, 0.8795], ["Sc", 0.6861, 0.9989, 0.9349], ["O", 0.5363, 0.8646, 0.8465], ["Sc", 0.5599, 0.1618, 0.8762], ["O", 0.9049, 0.0883, 0.8536], ["N", 0.8025, 0.7932, 0.6896], ["Hf", 0.1623, 0.4142, 0.7175], ["N", 0.1364, 0.9847, 0.6854], ["O", 0.2088, 0.3326, 0.9096], ["O", 0.1701, 0.2896, 0.6807], ["O", 0.3923, 0.0299, 0.8452], ["O", 0.8354, 0.7423, 0.9095], ["O", 0.6553, 0.1696, 0.9151], ["O", 0.5705, 0.8454, 0.6798], ["O", 0.3298, 0.1727, 0.9638], ["Sc", 0.6578, 0.0063, 0.6507], ["Sc", 0.9965, 0.1682, 0.6536], ["Hf", 0.4747, 0.7053, 0.8814], ["O", 0.9982, 0.5013, 0.9638], ["Sc", 0.6659, 0.558, 0.8481], ["O", 0.9738, 0.4385, 0.9063], ["Sc", 0.8875, 0.1568, 0.7662], ["N", 0.8683, 0.5608, 0.8543], ["Hf", 0.972, 0.712, 0.8258], ["O", 0.4578, 0.8973, 0.7854], ["O", 0.6698, 0.3327, 0.963], ["O", 0.7566, 0.6627, 0.808], ["O", 0.1114, 0.7655, 0.9056], ["O", 0.0104, 0.6739, 0.6735], ["Sc", 0.7914, 0.8111, 0.7718], ["Sc", 0.8436, 0.5065, 0.6521], ["O", 0.8323, 0.1731, 0.9653], ["O", 0.9981, 0.0059, 0.6283], ["Sc", 0.3833, 0.1797, 0.8211], ["Sc", 0.5375, 0.3624, 0.6592], ["O", 0.17, 0.8384, 0.6288], ["Sc", 0.5944, 0.4489, 0.7882], ["O", 0.2785, 0.6233, 0.8054], ["Sc", 0.0796, 0.5911, 0.8753], ["O", 0.7307, 0.3962, 0.6863], ["N", 0.4605, 0.5445, 0.8542], ["O", 0.4328, 0.1766, 0.6819], ["N", 0.0859, 0.0062, 0.9078], ["Hf", 0.0754, 0.1564, 0.9336], ["O", 0.672, 0.3427, 0.6277], ["Sc", 0.3207, 0.0266, 0.6532], ["O", 0.6719, 0.8538, 0.6262], ["Sc", 0.2677, 0.1892, 0.6995], ["N", 0.6823, 0.0893, 0.7371], ["N", 0.9738, 0.3482, 0.7378], ["O", 0.0926, 0.4299, 0.8523], ["Sc", 0.2703, 0.2658, 0.7736], ["N", 0.4931, 0.4971, 0.6295], ["O", 0.0105, 0.9919, 0.9651], ["Hf", 0.7124, 0.9351, 0.7123], ["O", 0.2553, 0.5702, 0.7476], ["O", 0.2817, 0.6581, 0.8972], ["O", 0.1525, 0.3289, 0.6265], ["O", 0.5076, 0.0134, 0.9622], ["N", 0.8135, 0.6656, 0.6316], ["Sc", 0.2726, 0.4522, 0.8288], ["N", 0.4235, 0.203, 0.8972], ["Sc", 0.8403, 0.3306, 0.9394], ["Sc", 0.8789, 0.9382, 0.8868], ["O", 0.1679, 0.7582, 0.8445], ["O", 0.4167, 0.4727, 0.7883], ["O", 0.4847, 0.5489, 0.9108], ["Sc", 0.0454, 0.0757, 0.8248], ["O", 0.3423, 0.1792, 0.6275], ["Sc", 0.9737, 0.8703, 0.7176], ["N", 0.7493, 0.1905, 0.7964], ["O", 0.1592, 0.3189, 0.9661], ["O", 0.201, 0.5476, 0.6831], ["O", 0.1553, 0.8133, 0.9636], ["N", 0.0114, 0.9006, 0.8487], ["Sc", 0.1827, 0.9414, 0.8756], ["N", 0.6129, 0.7424, 0.7457], ["O", 0.4875, 0.007, 0.629], ["N", 0.8978, 0.1198, 0.9131], ["O", 0.5149, 0.5137, 0.9649], ["N", 0.3302, 0.6565, 0.6295], ["N", 0.4759, 0.239, 0.7739], ["Hf", 0.0117, 0.8325, 0.9352], ["Sc", 0.9762, 0.8341, 0.6558], ["Sc", 0.3626, 0.8327, 0.8247], ["O", 0.1013, 0.3037, 0.7912], ["Sc", 0.6633, 0.6143, 0.7165], ["O", 0.8342, 0.6827, 0.9634], ["Sc", 0.7941, 0.2637, 0.7088], ["Hf", 0.6641, 0.6914, 0.9358], ["Sc", 0.7313, 0.042, 0.829], ["Sc", 0.0871, 0.4846, 0.7784], ["Hf", 0.1707, 0.6552, 0.6522]]}, "structure_after_r2scan": {"lattice_angstrom": [[9.228, 5.328, 0.0], [-9.228, 5.328, 0.0], [0.0, 0.0, 46.295]], "sites_fractional": [["Si", 0.0004, 0.5006, 0.5908], ["Si", 0.166, 0.8342, 0.5918], ["Si", 0.9993, 0.0016, 0.5922], ["Si", 0.1652, 0.3344, 0.591], ["Si", 0.3357, 0.6653, 0.5933], ["Si", 0.335, 0.1723, 0.5917], ["Si", 0.4981, 0.4999, 0.593], ["Si", 0.6673, 0.8368, 0.5907], ["Si", 0.497, 0.001, 0.5925], ["Si", 0.6665, 0.3347, 0.5922], ["Si", 0.8261, 0.6659, 0.5944], ["Si", 0.8337, 0.167, 0.591], ["C", 0.1678, 0.6685, 0.5789], ["C", 0.3317, 0.0017, 0.579], ["C", 0.1662, 0.1673, 0.5786], ["C", 0.3322, 0.4995, 0.5781], ["C", 0.4989, 0.8356, 0.5789], ["C", 0.5013, 0.335, 0.5783], ["C", 0.6646, 0.6681, 0.5786], ["C", 0.8349, 0.0017, 0.5776], ["C", 0.6653, 0.1666, 0.5791], ["C", 0.8333, 0.502, 0.5791], ["C", 0.9979, 0.8328, 0.5799], ["C", 0.9988, 0.3344, 0.5779], ["Si", 0.1671, 0.667, 0.5378], ["Si", 0.3331, 0.0002, 0.5377], ["Si", 0.1667, 0.1667, 0.5376], ["Si", 0.3334, 0.5, 0.5377], ["Si", 0.4994, 0.8334, 0.5378], ["Si", 0.5002, 0.3338, 0.5377], ["Si", 0.6662, 0.6665, 0.5379], ["Si", 0.8338, 0.0001, 0.5373], ["Si", 0.6661, 0.1663, 0.5378], ["Si", 0.8331, 0.5007, 0.5379], ["Si", 0.9991, 0.8328, 0.5382], ["Si", 0.9997, 0.3336, 0.5372], ["C", 0.1667, 0.5, 0.5241], ["C", 0.3333, 0.8333, 0.5241], ["C", 0.1667, 1.0, 0.5241], ["C", 0.3333, 0.3333, 0.5241], ["C", 0.5, 0.6667, 0.5241], ["C", 0.5, 0.1667, 0.5241], ["C", 0.6667, 0.5, 0.5241], ["C", 0.8333, 0.8333, 0.5241], ["C", 0.6667, 1.0, 0.5241], ["C", 0.8333, 0.3333, 0.5241], ["C", 0.0, 0.6667, 0.5241], ["C", 0.0, 0.1667, 0.5241], ["Si", 0.1667, 0.5, 0.4832], ["Si", 0.3333, 0.8333, 0.4832], ["Si", 0.1667, 1.0, 0.4832], ["Si", 0.3333, 0.3333, 0.4832], ["Si", 0.5, 0.6667, 0.4832], ["Si", 0.5, 0.1667, 0.4832], ["Si", 0.6667, 0.5, 0.4832], ["Si", 0.8333, 0.8333, 0.4832], ["Si", 0.6667, 1.0, 0.4832], ["Si", 0.8333, 0.3333, 0.4832], ["Si", 0.0, 0.6667, 0.4832], ["Si", 0.0, 0.1667, 0.4832], ["C", 0.1667, 0.6667, 0.4695], ["C", 0.3333, 0.0, 0.4695], ["C", 0.1667, 0.1667, 0.4695], ["C", 0.3333, 0.5, 0.4695], ["C", 0.5, 0.8333, 0.4695], ["C", 0.5, 0.3333, 0.4695], ["C", 0.6667, 0.6667, 0.4695], ["C", 0.8333, 0.0, 0.4695], ["C", 0.6667, 0.1667, 0.4695], ["C", 0.8333, 0.5, 0.4695], ["C", 0.0, 0.8333, 0.4695], ["C", 0.0, 0.3333, 0.4695], ["Si", 0.1667, 0.6667, 0.4288], ["Si", 0.3333, 0.0, 0.4288], ["Si", 0.1667, 0.1667, 0.4288], ["Si", 0.3333, 0.5, 0.4288], ["Si", 0.5, 0.8333, 0.4288], ["Si", 0.5, 0.3333, 0.4288], ["Si", 0.6667, 0.6667, 0.4288], ["Si", 0.8333, 0.0, 0.4288], ["Si", 0.6667, 0.1667, 0.4288], ["Si", 0.8333, 0.5, 0.4288], ["Si", 0.0, 0.8333, 0.4288], ["Si", 0.0, 0.3333, 0.4288], ["C", 1.0, 0.5, 0.4153], ["C", 0.1667, 0.8333, 0.4153], ["C", 0.0, 0.0, 0.4153], ["C", 0.1667, 0.3333, 0.4153], ["C", 0.3333, 0.6667, 0.4153], ["C", 0.3333, 0.1667, 0.4153], ["C", 0.5, 0.5, 0.4153], ["C", 0.6667, 0.8333, 0.4153], ["C", 0.5, 1.0, 0.4153], ["C", 0.6667, 0.3333, 0.4153], ["C", 0.8333, 0.6667, 0.4153], ["C", 0.8333, 0.1667, 0.4153], ["Si", 1.0, 0.5, 0.3744], ["Si", 0.1667, 0.8333, 0.3744], ["Si", 0.0, 0.0, 0.3744], ["Si", 0.1667, 0.3333, 0.3744], ["Si", 0.3333, 0.6667, 0.3744], ["Si", 0.3333, 0.1667, 0.3744], ["Si", 0.5, 0.5, 0.3744], ["Si", 0.6667, 0.8333, 0.3744], ["Si", 0.5, 1.0, 0.3744], ["Si", 0.6667, 0.3333, 0.3744], ["Si", 0.8333, 0.6667, 0.3744], ["Si", 0.8333, 0.1667, 0.3744], ["C", 0.1667, 0.6667, 0.3608], ["C", 0.3333, 0.0, 0.3608], ["C", 0.1667, 0.1667, 0.3608], ["C", 0.3333, 0.5, 0.3608], ["C", 0.5, 0.8333, 0.3608], ["C", 0.5, 0.3333, 0.3608], ["C", 0.6667, 0.6667, 0.3608], ["C", 0.8333, 0.0, 0.3608], ["C", 0.6667, 0.1667, 0.3608], ["C", 0.8333, 0.5, 0.3608], ["C", 0.0, 0.8333, 0.3608], ["C", 0.0, 0.3333, 0.3608], ["H", 0.1667, 0.6667, 0.3377], ["H", 0.3333, 0.0, 0.3377], ["H", 0.1667, 0.1667, 0.3377], ["H", 0.3333, 0.5, 0.3377], ["H", 0.5, 0.8333, 0.3377], ["H", 0.5, 0.3333, 0.3377], ["H", 0.6667, 0.6667, 0.3377], ["H", 0.8333, 0.0, 0.3377], ["H", 0.6667, 0.1667, 0.3377], ["H", 0.8333, 0.5, 0.3377], ["H", 0.0, 0.8333, 0.3377], ["H", 0.0, 0.3333, 0.3377], ["Si", 0.0009, 0.4998, 0.0001], ["Si", 0.1665, 0.8286, 1.0], ["Si", 0.0009, 0.9963, 0.0009], ["Si", 0.1648, 0.3287, 0.0016], ["Si", 0.3335, 0.6627, 0.9982], ["Si", 0.3318, 0.1659, 0.9994], ["Si", 0.504, 0.5009, 0.0009], ["Si", 0.6678, 0.8341, 0.9991], ["Si", 0.5003, 0.9987, 0.9982], ["Si", 0.6673, 0.3325, 0.9997], ["Si", 0.8325, 0.6674, 0.9998], ["Si", 0.8329, 0.1656, 0.0009], ["C", 0.1678, 0.6644, 0.0134], ["C", 0.3329, 0.9983, 0.0123], ["C", 0.166, 0.1635, 0.0141], ["C", 0.334, 0.497, 0.0134], ["C", 0.4992, 0.8322, 0.0124], ["C", 0.5008, 0.332, 0.0131], ["C", 0.6681, 0.6675, 0.0139], ["C", 0.8353, 0.9999, 0.0135], ["C", 0.6657, 0.1654, 0.0134], ["C", 0.8334, 0.5001, 0.0128], ["C", 0.0007, 0.8304, 0.0136], ["C", 0.9998, 0.3331, 0.0137], ["Si", 0.1671, 0.6663, 0.0542], ["Si", 0.3333, 0.9994, 0.0537], ["Si", 0.1666, 0.1659, 0.0546], ["Si", 0.3336, 0.4998, 0.0543], ["Si", 0.4995, 0.8331, 0.0536], ["Si", 0.5001, 0.3329, 0.0542], ["Si", 0.667, 0.667, 0.0544], ["Si", 0.8335, 0.9999, 0.0543], ["Si", 0.6659, 0.1661, 0.0541], ["Si", 0.8331, 0.5, 0.0541], ["Si", 0.0, 0.8326, 0.0544], ["Si", 0.9998, 0.3334, 0.0545], ["C", 0.1667, 0.5, 0.0679], ["C", 0.3333, 0.8333, 0.0679], ["C", 0.1667, 1.0, 0.0679], ["C", 0.3333, 0.3333, 0.0679], ["C", 0.5, 0.6667, 0.0679], ["C", 0.5, 0.1667, 0.0679], ["C", 0.6667, 0.5, 0.0679], ["C", 0.8333, 0.8333, 0.0679], ["C", 0.6667, 1.0, 0.0679], ["C", 0.8333, 0.3333, 0.0679], ["C", 0.0, 0.6667, 0.0679], ["C", 0.0, 0.1667, 0.0679], ["Si", 0.1667, 0.5, 0.1088], ["Si", 0.3333, 0.8333, 0.1088], ["Si", 0.1667, 1.0, 0.1088], ["Si", 0.3333, 0.3333, 0.1088], ["Si", 0.5, 0.6667, 0.1088], ["Si", 0.5, 0.1667, 0.1088], ["Si", 0.6667, 0.5, 0.1088], ["Si", 0.8333, 0.8333, 0.1088], ["Si", 0.6667, 1.0, 0.1088], ["Si", 0.8333, 0.3333, 0.1088], ["Si", 0.0, 0.6667, 0.1088], ["Si", 0.0, 0.1667, 0.1088], ["C", 0.1667, 0.6667, 0.1224], ["C", 0.3333, 0.0, 0.1224], ["C", 0.1667, 0.1667, 0.1224], ["C", 0.3333, 0.5, 0.1224], ["C", 0.5, 0.8333, 0.1224], ["C", 0.5, 0.3333, 0.1224], ["C", 0.6667, 0.6667, 0.1224], ["C", 0.8333, 0.0, 0.1224], ["C", 0.6667, 0.1667, 0.1224], ["C", 0.8333, 0.5, 0.1224], ["C", 0.0, 0.8333, 0.1224], ["C", 0.0, 0.3333, 0.1224], ["Si", 0.1667, 0.6667, 0.1632], ["Si", 0.3333, 0.0, 0.1632], ["Si", 0.1667, 0.1667, 0.1632], ["Si", 0.3333, 0.5, 0.1632], ["Si", 0.5, 0.8333, 0.1632], ["Si", 0.5, 0.3333, 0.1632], ["Si", 0.6667, 0.6667, 0.1632], ["Si", 0.8333, 0.0, 0.1632], ["Si", 0.6667, 0.1667, 0.1632], ["Si", 0.8333, 0.5, 0.1632], ["Si", 0.0, 0.8333, 0.1632], ["Si", 0.0, 0.3333, 0.1632], ["C", 1.0, 0.5, 0.1766], ["C", 0.1667, 0.8333, 0.1766], ["C", 0.0, 0.0, 0.1766], ["C", 0.1667, 0.3333, 0.1766], ["C", 0.3333, 0.6667, 0.1766], ["C", 0.3333, 0.1667, 0.1766], ["C", 0.5, 0.5, 0.1766], ["C", 0.6667, 0.8333, 0.1766], ["C", 0.5, 1.0, 0.1766], ["C", 0.6667, 0.3333, 0.1766], ["C", 0.8333, 0.6667, 0.1766], ["C", 0.8333, 0.1667, 0.1766], ["Si", 1.0, 0.5, 0.2175], ["Si", 0.1667, 0.8333, 0.2175], ["Si", 0.0, 0.0, 0.2175], ["Si", 0.1667, 0.3333, 0.2175], ["Si", 0.3333, 0.6667, 0.2175], ["Si", 0.3333, 0.1667, 0.2175], ["Si", 0.5, 0.5, 0.2175], ["Si", 0.6667, 0.8333, 0.2175], ["Si", 0.5, 1.0, 0.2175], ["Si", 0.6667, 0.3333, 0.2175], ["Si", 0.8333, 0.6667, 0.2175], ["Si", 0.8333, 0.1667, 0.2175], ["C", 0.1667, 0.6667, 0.2312], ["C", 0.3333, 0.0, 0.2312], ["C", 0.1667, 0.1667, 0.2312], ["C", 0.3333, 0.5, 0.2312], ["C", 0.5, 0.8333, 0.2312], ["C", 0.5, 0.3333, 0.2312], ["C", 0.6667, 0.6667, 0.2312], ["C", 0.8333, 0.0, 0.2312], ["C", 0.6667, 0.1667, 0.2312], ["C", 0.8333, 0.5, 0.2312], ["C", 0.0, 0.8333, 0.2312], ["C", 0.0, 0.3333, 0.2312], ["H", 0.1667, 0.6667, 0.2543], ["H", 0.3333, 0.0, 0.2543], ["H", 0.1667, 0.1667, 0.2543], ["H", 0.3333, 0.5, 0.2543], ["H", 0.5, 0.8333, 0.2543], ["H", 0.5, 0.3333, 0.2543], ["H", 0.6667, 0.6667, 0.2543], ["H", 0.8333, 0.0, 0.2543], ["H", 0.6667, 0.1667, 0.2543], ["H", 0.8333, 0.5, 0.2543], ["H", 0.0, 0.8333, 0.2543], ["H", 0.0, 0.3333, 0.2543], ["O", 0.8377, 0.16, 0.6264], ["Sc", 0.4313, 0.6677, 0.7715], ["O", 0.8556, 0.6957, 0.7446], ["O", 0.0058, 0.5043, 0.6275], ["O", 0.7603, 0.2111, 0.8566], ["N", 0.6549, 0.8361, 0.9034], ["O", 0.2241, 0.2666, 0.7343], ["Sc", 0.3314, 0.4759, 0.9434], ["N", 0.825, 0.114, 0.6837], ["Sc", 0.6357, 0.6888, 0.6549], ["N", 0.5046, 0.5011, 0.6858], ["N", 0.6761, 0.8403, 0.9627], ["Sc", 0.4921, 0.1772, 0.9401], ["O", 0.1959, 0.076, 0.7962], ["N", 0.3217, 0.643, 0.9615], ["N", 0.5957, 0.353, 0.8298], ["O", 0.8516, 0.985, 0.7989], ["Sc", 0.1723, 0.652, 0.9383], ["O", 0.9031, 0.981, 0.7408], ["Sc", 0.8047, 0.3638, 0.8264], ["Sc", 0.3203, 0.4715, 0.6537], ["O", 0.9579, 0.5306, 0.7986], ["Sc", 0.3624, 0.347, 0.8838], ["Hf", 0.5722, 0.0984, 0.771], ["O", 0.2532, 0.2408, 0.8433], ["Sc", 0.9513, 0.2585, 0.8803], ["Sc", 0.6862, 0.9951, 0.9351], ["O", 0.5373, 0.8569, 0.8463], ["Sc", 0.5652, 0.1661, 0.8763], ["O", 0.9078, 0.0818, 0.8539], ["N", 0.8043, 0.7886, 0.6898], ["Hf", 0.1645, 0.4084, 0.7173], ["N", 0.1386, 0.9807, 0.6855], ["O", 0.2046, 0.329, 0.9094], ["O", 0.1736, 0.2854, 0.6804], ["O", 0.3904, 0.023, 0.8471], ["O", 0.8353, 0.737, 0.9098], ["O", 0.6572, 0.1673, 0.9153], ["O", 0.5749, 0.8429, 0.68], ["O", 0.3327, 0.1713, 0.964], ["Sc", 0.6597, 0.0031, 0.6506], ["Sc", 0.9997, 0.1673, 0.6531], ["Hf", 0.4761, 0.7, 0.8815], ["O", 0.9973, 0.4982, 0.9641], ["Sc", 0.6669, 0.5492, 0.8491], ["O", 0.9734, 0.4307, 0.9065], ["Sc", 0.889, 0.148, 0.7665], ["N", 0.8695, 0.5521, 0.8548], ["Hf", 0.9715, 0.7003, 0.826], ["O", 0.4574, 0.8942, 0.7859], ["O", 0.6706, 0.3308, 0.9635], ["O", 0.7581, 0.6529, 0.8083], ["O", 0.1094, 0.7575, 0.9061], ["O", 0.0099, 0.6715, 0.6737], ["Sc", 0.795, 0.8044, 0.7717], ["Sc", 0.8437, 0.5042, 0.6523], ["O", 0.8326, 0.1715, 0.9653], ["O", 0.9994, 0.0045, 0.6283], ["Sc", 0.3822, 0.172, 0.8223], ["Sc", 0.5377, 0.3582, 0.6586], ["O", 0.1699, 0.8367, 0.6289], ["Sc", 0.5981, 0.444, 0.789], ["O", 0.2808, 0.6166, 0.8055], ["Sc", 0.0813, 0.5831, 0.8758], ["O", 0.7323, 0.3918, 0.6867], ["N", 0.4617, 0.5382, 0.854], ["O", 0.4343, 0.1732, 0.6815], ["N", 0.0899, 0.0012, 0.908], ["Hf", 0.0782, 0.1518, 0.9338], ["O", 0.6736, 0.3414, 0.6277], ["Sc", 0.3249, 0.0251, 0.6524], ["O", 0.6732, 0.8517, 0.6262], ["Sc", 0.27, 0.1852, 0.6994], ["N", 0.6872, 0.0846, 0.7374], ["N", 0.9779, 0.3425, 0.7382], ["O", 0.0967, 0.4238, 0.8528], ["Sc", 0.2756, 0.2592, 0.7736], ["N", 0.4947, 0.496, 0.6296], ["O", 0.0119, 0.9886, 0.9652], ["Hf", 0.7165, 0.9309, 0.7121], ["O", 0.2596, 0.5639, 0.7474], ["O", 0.2844, 0.6552, 0.8976], ["O", 0.1535, 0.3274, 0.6264], ["O", 0.5078, 0.0119, 0.9624], ["N", 0.8135, 0.6629, 0.6318], ["Sc", 0.2707, 0.4436, 0.8288], ["N", 0.4382, 0.2179, 0.8978], ["Sc", 0.8394, 0.3284, 0.9399], ["Sc", 0.8795, 0.9319, 0.8872], ["O", 0.1672, 0.7488, 0.8446], ["O", 0.4204, 0.4662, 0.7887], ["O", 0.4839, 0.5452, 0.9109], ["Sc", 0.045, 0.0659, 0.825], ["O", 0.3441, 0.1788, 0.6276], ["Sc", 0.9766, 0.8646, 0.7174], ["N", 0.7476, 0.1804, 0.7966], ["O", 0.1609, 0.3158, 0.966], ["O", 0.1941, 0.5384, 0.6827], ["O", 0.1553, 0.8096, 0.9639], ["N", 0.0095, 0.8898, 0.8487], ["Sc", 0.1788, 0.9286, 0.8756], ["N", 0.616, 0.7348, 0.7464], ["O", 0.4905, 0.0055, 0.629], ["N", 0.8987, 0.1108, 0.9134], ["O", 0.5132, 0.511, 0.9651], ["N", 0.3303, 0.6549, 0.63], ["N", 0.479, 0.2345, 0.7746], ["Hf", 0.011, 0.8271, 0.9356], ["Sc", 0.9799, 0.8329, 0.6552], ["Sc", 0.363, 0.8255, 0.8249], ["O", 0.1035, 0.2983, 0.7916], ["Sc", 0.6669, 0.6085, 0.7162], ["O", 0.8325, 0.6796, 0.9638], ["Sc", 0.7975, 0.26, 0.7092], ["Hf", 0.6633, 0.6867, 0.9364], ["Sc", 0.7322, 0.0336, 0.8296], ["Sc", 0.0898, 0.4771, 0.778], ["Hf", 0.1691, 0.652, 0.6522]]}, "definitions": "The barrier for holes is the channel's valence edge less the insulator's, and that for electrons is the insulator's conduction edge less the channel's. By our own rule, the glass's valence edge passes over one filled level for every 20 anions, which in oxides usually puts it 0.2 to 0.7 eV under the highest, and with nitrogen can put it further. Its conduction edge passes over up to as many empty levels that are spread over fewer than ten atoms.", "run_times": ["r²SCAN and HSE06 on the channel's crystal (8 atoms): 8 s on 16 vCPUs (Intel Xeon).", "melt, quench and vibrations of the glass with PET-MAD, 6 runs (108 atoms): 2,408 to 2,634 s each on 4 vCPUs (AMD EPYC).", "r²SCAN relaxation of the glass in the DFT code, 6 runs (108 atoms): 141 to 723 s each on 16 vCPUs (AMD EPYC, Intel Xeon).", "levels of the glass in the DFT code, once with HSE06 and twice with dielectric-dependent PBE0, 6 runs (108 atoms): 315 to 1,422 s each on 16 vCPUs (AMD EPYC, Intel Xeon).", "melt and quench of the insulator on the channel with PET-MAD, 10 runs (286 atoms): 1,500 to 2,604 s each on 16 vCPUs (AMD EPYC).", "r²SCAN relaxation of the stack in the DFT code, 10 runs (382 atoms): 247 to 513 s each on 16 vCPUs (AMD EPYC, Intel Xeon)."]}